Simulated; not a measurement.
{"formula": "K2Cu2HgBr6", "space_group": "C2/m", "property": "effective masses", "method": {"name": "r²SCAN+rVV10 without spin–orbit coupling or phonons, as the bare bands' conductivity masses, averaged over each edge's carriers at 300 K", "program": "The DFT code and BoltzTraP2 26.3.1"}, "notes": ["A carrier's mass is the harmonic mean over directions.", "The distance to the next band is the least at one k-point, among the states within 0.1 eV of the edge.", "The remaining notes are on the crystal's structure and ground state.", "r²SCAN binds monovalent Cu in halides too weakly against divalent Cu and the metal, by 0.3 to 0.5 eV for each Cu atom in our tests against measurement. So it makes the real CuCl, CuBr and CuI unstable, and halides with less Cu too stable.", "r²SCAN+rVV10 puts Cu's and Ag's filled d levels too high, so such a compound's gap is typically 1 to 2 eV too narrow, and can close."], "caution": "Some of these results are doubtful; see the notes after them.", "values": {"electron_mass_mₑ": 0.42, "electron_masses_by_direction_mₑ": {"along b": 0.26, "normal to the ab plane": 0.4, "along a": 1.3}, "electron_density_of_states_mass_mₑ": 0.49, "effective_density_of_conduction_states_at_300_K_per_cm3": 8.7e+18, "conduction_bottom_at": "Γ", "distance_to_the_next_conduction_band_eV": 3.04, "hole_mass_mₑ": 1.5, "hole_masses_by_direction_mₑ": {"along b": 0.71, "at 14° from [10−1]": 2.1, "at 22° from [101]": 9.2}, "hole_density_of_states_mass_mₑ": 2.1, "effective_density_of_valence_states_at_300_K_per_cm3": 7.4e+19, "valence_top_at": "Γ", "distance_to_the_next_valence_band_eV": 0.1}, "structure": {"cell": {"a": 13.463, "b": 7.535, "c": 7.49, "beta": 120.53}, "sites": [["K", "4i", 0.2387, 0, 0.7101], ["Cu", "4i", 0.45, 0, 0.3006], ["Hg", "2a", 0, 0, 0], ["Br", "4i", 0.2499, 0, 0.1507], ["Br", "8j", 0.0586, 0.2495, 0.3106]], "relaxed_in": "r²SCAN+rVV10", "starting_structure": "a calculated one from the Alexandria database"}, "ground_state": {"method": "r²SCAN+rVV10", "program": "dft", "energy_above_hull_meV_per_atom": 60, "magnetic_order": "none"}, "notes_on_the_results": {"notes": ["The gap of these bands, 0.39 eV, is well under HSE06's with spin–orbit coupling, 1.25, so a light band's mass is probably too light."], "on_the_method": {"known_error": "These bands' gap is far from HSE06's, which our tests don't cover, and a light band's mass can then be off by a factor of two or more."}}, "run_times": {"this_property": ["r²SCAN+rVV10 single point with band energies, 6 runs (11 atoms, 72 k-points): from 12 s (bands at 217 k-points) to 39 s (bands at 50 k-points) on 16 vCPUs (Intel Xeon), summing to 2.2 min.", "BoltzTraP2, band interpolation and Boltzmann transport (11 atoms, 5 bands, 696 irreducible k-points): 26 s on 4 vCPUs (AMD EPYC).", "Together these used 36 vCPU-minutes."]}}